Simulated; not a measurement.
{"formula": "UP2O7", "space_group": "P1", "property": "refractive index and optical absorption", "method": {"name": "r²SCAN+U by independent particles, moved to HSE06's gap, without excitons, local fields, phonons or spin–orbit coupling", "program": "dft", "known_error": "We have no test on magnets, and in our tests on 54 other crystals with direct gaps over 1.2 eV, it missed the refractive index measured below the gap by 3% on average."}, "notes": ["Spin–orbit coupling, which is left out, splits a partly filled f shell, and may change the gap and this spectrum markedly.", "The onsets share the error of HSE06's gap. We have no test on such magnets, and in our tests on four magnetic dioxides of actinides HSE06 missed the measured gap by 0.3 eV on average.", "The remaining notes are on the crystal's structure and ground state.", "The ground state's moments on uranium are the spins alone, without the orbital moments that spin–orbit coupling brings. The real moments on uranium, and their order, may be quite different, or they may vanish.", "In our tests on UO₂, CeO₂ and CeF₃, the gap in r²SCAN+U was about 1 to 3 eV too narrow (against the measured gaps in Chen and Kaltsoyannis, J. Phys. Chem. C 126, 11426, 2022; Lukens et al., Chemical Science, 2023; and Itoh et al., Journal of Luminescence, 2009).", "With spin–orbit coupling a gap in r²SCAN+U is usually too narrow, so it needn't be nearer the real one than the gap without.", "r²SCAN+U can choose the wrong magnetic order, or give one to a crystal that really has none."], "caution": "Some of these results are doubtful; see the notes after them.", "structure": {"cell": {"a": 8.588, "b": 8.779, "c": 8.838, "alpha": 89.68, "beta": 90.41, "gamma": 90}, "sites": [["U", "1a", 0, 0, 0], ["U", "1a", 0.0174, 0.489, 0.4988], ["U", "1a", 0.5172, 0.5004, 1.0437], ["U", "1a", 0.5002, 0.986, 0.5434], ["P", "1a", 0.1068, 0.6001, 0.1043], ["P", "1a", 0.1022, 0.087, 0.4034], ["P", "1a", 0.4141, 0.5832, 0.6391], ["P", "1a", 0.4096, 0.1012, 0.9374], ["P", "1a", 0.6049, 0.9005, 0.1413], ["P", "1a", 0.6078, 0.3863, 0.4373], ["P", "1a", 0.912, 0.4013, 0.9014], ["P", "1a", 0.911, 0.8881, 0.6061], ["O", "1a", 0.0595, 0.4675, 0.99], ["O", "1a", 0.0358, 0.5627, 0.2565], ["O", "1a", 0.0806, 0.0449, 0.2383], ["O", "1a", 0.0466, 0.7501, 0.0413], ["O", "1a", 0.0952, 0.2574, 0.4273], ["O", "1a", 0.2336, 0.0947, 0.9356], ["O", "1a", 0.268, 0.5075, 0.5787], ["O", "1a", 0.2827, 0.592, 0.1088], ["O", "1a", 0.2478, 0.0182, 0.4735], ["O", "1a", 0.4196, 0.7508, 0.5978], ["O", "1a", 0.4716, 0.2516, 0.9963], ["O", "1a", 0.4379, 0.5562, 0.8073], ["O", "1a", 0.4778, 0.0606, 0.7851], ["O", "1a", 0.4575, -0.03, 0.0544], ["O", "1a", 0.5627, 0.5093, 0.5614], ["O", "1a", 0.6013, 0.7314, 0.1085], ["O", "1a", 0.5305, 0.4307, 0.2889], ["O", "1a", 0.5537, 0.2319, 0.4935], ["O", "1a", 0.5778, 0.933, 0.3072], ["O", "1a", 0.735, 0.894, 0.6126], ["O", "1a", 0.7658, 0.4741, 0.9633], ["O", "1a", 0.7513, 0.975, 0.0812], ["O", "1a", 0.7833, 0.3986, 0.4293], ["O", "1a", 0.9385, 0.4394, 0.736], ["O", "1a", 0.9157, 0.2312, 0.9307], ["O", "1a", 0.9846, 0.929, 0.7568], ["O", "1a", 0.972, 0.7383, 0.5457], ["O", "1a", 0.9534, 0.0198, 0.4881]], "relaxed_in": "r²SCAN+U (U = 1 eV on uranium)", "starting_structure": "a calculated one from the Materials Project"}, "values": {"refractive_index_at_long_wavelengths": 1.6, "electronic_permittivity": 2.57, "refractive_index_at_589_nm": 1.62, "birefringence_at_long_wavelengths": 0.007, "birefringence_at_589_nm": 0.008, "abbe_number": 47, "onset_of_direct_absorption_at_1_per_μm_eV": 5.64, "onset_above_band_gap_eV": 2.19, "onset_of_direct_absorption_at_10_per_μm_eV": 6.1, "direct_absorption_at_589_nm_per_μm": 0, "efficiency_of_an_ideal_solar_cell_0.5_μm_thick_by_direct_absorption_percent": 0.5}, "ground_state": {"method": "r²SCAN+U", "program": "dft", "energy_above_hull_meV_per_atom": 11, "magnetic_order": "ferrimagnetic", "kind_of_order_is_decided_in_this_method": false}, "notes_on_the_results": {"notes": ["Every transition is moved up by 1.47 eV, which makes the least direct gap 3.45 eV, as in HSE06. That is also its band gap.", "The transition across r²SCAN+U's least direct gap, at Γ, is forbidden or nearly so: its Kane energy 2|p|²/m is under 0.01 eV. No transition at that point up to 3.0 eV higher has a mean Kane energy of 1 eV.", "Direct absorption that is under 1 per μm, but can still matter in a thick piece, begins at the least direct gap of 3.45 eV.", "Some polarisation reaches 1 per μm at 3.60 eV, but from 4.19 to 5.62 eV none does, and only at 5.64 eV do they all.", "Up to 10 eV, the mean ε₂, smoothed, has a peak of 2.0 at 6.9 eV.", "In a magnet one shift for all transitions is crude, and those within an ion's own shell, which colour many such crystals, are missing. With uranium, spin–orbit coupling could lower the edge by as much as 1.2 eV. If p, d or f levels of uranium form a band edge, spin–orbit coupling mixes them, which can brighten a weak or forbidden transition, though not one that parity forbids, and can shrink the spread between polarisations. r²SCAN+U misplaces the f levels of uranium, so the transitions from or to them are unreliable.", "A weaker band lies below the main absorption, and the onset at 1 per μm may be either's.", "The remaining notes are on the crystal's structure and ground state.", "The crystal's relaxation moved far from the starting structure.", "The crystal lies 11 meV per atom above another structure of this formula, one from the Materials Project in space group Pna2_1.", "The magnetic order is undecided, since the lowest states are too close to rank with confidence.", "The ground state's band edges weren't searched for again with spin–orbit coupling, so its gap with that may be too wide."]}, "run_times": {"this_property": ["HSE06 single point with band energies, with its SCF unconverged (40 atoms, 16 k-points, bands at 1 k-point, spin-polarised): 2.9 min on 32 vCPUs (Intel Xeon).", "HSE06 single point with band energies, 2 runs (40 atoms, 16 k-points, bands at 1 k-point, spin-polarised): 21 to 78 min each on 32 vCPUs.", "PBEsol+U single point, 2 runs (40 atoms, 4 k-points, spin-polarised): 19 s to 5.2 min each on 4 vCPUs (AMD EPYC).", "PBEsol+U search for the lowest filling of the orbitals (40 atoms, 4 k-points, spin-polarised, light settings): 6.3 min on 4 vCPUs (AMD EPYC).", "r²SCAN+U single point with independent-particle optics, 2 runs (40 atoms, 96 k-points, spin-polarised): 30 min (1 k-point for the optics, 108 empty bands) and 2.6 h (183 empty bands) on 16 vCPUs (AMD EPYC).", "Together these used 104 vCPU-hours."]}}